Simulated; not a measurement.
{"formula": "C8H16Br2S2Se", "space_group": "C2/c", "property": "Bader charges", "method": {"name": "r²SCAN+rVV10, with Bader's analysis of the density", "program": "our DFT code", "known_error": "In our tests on over 100 crystals, our DFT code's and VASP's mean charges of an element differed by 0.01 e in the median, and by about 0.3 e at most, in perchlorates, where our DFT code's match a calculation with all the electrons."}, "notes": ["Sites are numbered by element in the order of the structure's list, and are given only where an element's atoms differ by 0.05 e or more.", "A Bader charge is not an oxidation state: in a salt it's usually smaller, and in an alloy it also counts how the atoms share the space.", "Our own script averages the atoms' charges, and gives any maximum of the density on a bond between two like atoms of a non-metal or metalloid to those atoms.", "The remaining notes are on the crystal's structure and ground state.", "In a crystal of molecules, the gap in r²SCAN+rVV10 was typically 35 to 45% narrower than by G₀W₀ in our tests."], "structure": {"cell": {"a": 15.807, "b": 9.274, "c": 9.285, "beta": 113.02}, "sites": [["C", "8f", 0.083, 0.3948, 0.1556], ["C", "8f", 0.1155, 0.3355, 0.0336], ["C", "8f", 0.1515, 0.3405, 0.3128], ["C", "8f", 0.1637, 0.1789, 0.2958], ["H", "8f", 0.0142, 0.3532, 0.1319], ["H", "8f", 0.0637, 0.3343, 0.9146], ["H", "8f", 0.0798, 0.5126, 0.1507], ["H", "8f", 0.1117, 0.1144, 0.3162], ["H", "8f", 0.1284, 0.3588, 0.4078], ["H", "8f", 0.1775, 0.3894, 0.0355], ["H", "8f", 0.2172, 0.3954, 0.342], ["H", "8f", 0.2318, 0.1399, 0.3703], ["Se", "4a", 0, 0, 0], ["S", "8f", 0.149, 0.1491, 0.0916], ["Br", "8f", 0.1108, 0.1911, 0.6773]], "relaxed_in": "r²SCAN+rVV10", "starting_structure": "a measured one from the Crystallography Open Database"}, "values": {"mean_charges_e": {"C": -0.05, "H": 0.05, "Se": 0.33, "S": 0.07, "Br": -0.45}, "charges_of_unlike_sites_e": {"C1": 0.02, "C2": -0.11, "C3": 0.02, "C4": -0.11, "H1": 0.02, "H2": 0.09, "H3": 0.04, "H4": 0.08, "H5": 0.03, "H6": 0.06, "H7": 0.03, "H8": 0.06}, "mean_basin_volumes_Å3": {"C": 8.9, "H": 6.3, "Se": 25.3, "S": 22.5, "Br": 35.5}}, "ground_state": {"method": "r²SCAN+rVV10", "program": "our DFT code", "energy_above_hull_meV_per_atom": 35, "magnetic_order": "none"}, "run_times": {"this_property": ["Our DFT code, r²SCAN+rVV10 single point with Bader charges (58 atoms, 60 k-points): 25 s on 16 vCPUs (AMD EPYC)."]}}